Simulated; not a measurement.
{"formula": "Sc5Fe", "space_group": "C2/m", "property": "magnetic moments under pressure", "method": {"name": "r²SCAN, from cells of slightly less and more volume with the shape and atoms relaxed, at 0 K", "program": "dft", "known_error": "In our tests of r²SCAN on three strongly magnetic metals, the net moment's fall with pressure was within 12% of the measured one in two of them, but three times too small in YFe₂, and in 29 crystals whose d ln m/d ln V was 1 or more, another meta-GGA found no magnetic order in half, and typically differed by a factor of two in the rest."}, "notes": ["The remaining notes are on the crystal's structure and ground state.", "r²SCAN puts the magnetic metals Cr, Fe and Co too low in energy beside many of their compounds, so one that has been made can seem unstable, most of all where that element is among its competing phases.", "r²SCAN can give a metal moments that are too large, or that the real one lacks, and can choose the wrong order."], "values": {"log_moment_slope_with_log_volume": 1.72, "hydrostatic_bulk_modulus_GPa": 59.1}, "structure": {"cell": {"a": 11.121, "b": 3.298, "c": 7.665, "beta": 111.2}, "sites": [["Sc", "2a", 0, 0, 0], ["Sc", "4i", 0.3364, 0, 0.2151], ["Sc", "4i", 0.3687, 0, 0.633], ["Fe", "2c", 0, 0, 0.5]], "relaxed_in": "r²SCAN", "starting_structure": "a calculated one from the Alexandria database"}, "ground_state": {"method": "r²SCAN", "program": "dft", "energy_above_hull_meV_per_atom": 92, "magnetic_order": "antiferromagnetic"}, "notes_on_the_results": {"notes": ["With 2% less and more volume (steps of 0.02 in ln V), and the shape and atoms relaxed, in the same magnetic order, the pressure changes by +1.23 and −1.14 GPa, which is a bulk modulus of 59.1 GPa. Each 1% of volume changes a by 0.33%, b by 0.28% and c by 0.38%, and the angles too.", "The integral of the spin density's size, which is 0.65 μB per atom, changes by −3.51% when squeezed and by +3.37% when stretched, so d ln m/d ln V is 1.72."]}, "run_times": {"this_property": ["r²SCAN relaxation in a fixed cell, 7 runs (12 atoms, 400 k-points, spin-polarised): from 50 s (2 steps) to 3.0 min (4 steps) on 16 vCPUs, summing to 9.9 min."]}}